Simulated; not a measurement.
{"formula": "Mg9InSn2", "space_group": "P4/mmm", "property": "Mössbauer parameters", "of": {"nucleus": "119Sn"}, "method": {"name": "r²SCAN", "program": "dft", "known_error": "In our tests its isomer shifts missed 27 measured ones by 0.12 mm/s on average, and its splittings were typically a quarter off, and too large for tin(II)."}, "notes": ["The parameters are for atoms at rest. Velocities are for the γ ray of 23.87 keV. The splitting has the sign of eQVzz, for the excited level's tabulated quadrupole moment Q of −132 mb (Stone, IAEA, INDC(NDS)-0833, 2021).", "The isomer shift is against CaSnO₃ or SnO₂, from the density at the nucleus by a straight line that is fitted to the measured shifts of 27 sites. How well it ranks similar crystals hasn't been tested.", "Spin–orbit coupling is left out, which can move the gradients at and beside In and Sn. In our tests it moved some heavy elements' by next to nothing, and Bi's in Bi₂Se₃ by over half."], "structure": {"cell": {"a": 4.458, "c": 13.364}, "sites": [["Mg", "1a", 0, 0, 0], ["Mg", "2e", 0, 0.5, 0.5], ["Mg", "2g", 0, 0, 0.3333], ["Mg", "4i", 0, 0.5, 0.166], ["In", "1c", 0.5, 0.5, 0], ["Sn", "2h", 0.5, 0.5, 0.3331]], "relaxed_in": "r²SCAN", "starting_structure": "a calculated one from the Alexandria database"}, "values": {"sites": {"Sn": {"isomer_shift_mm_per_s": 2.03, "quadrupole_splitting_mm_per_s": -0.07, "Vzz_1e21_V_per_m2": 0.89, "asymmetry": 0, "Vzz_axis": "along c"}}}, "ground_state": {"method": "r²SCAN", "program": "dft", "energy_above_hull_meV_per_atom": 38, "magnetic_order": "none"}, "notes_on_the_results": {"notes": ["At Sn, a coarser mesh of k-points changes the quadrupole splitting by 0.01 mm/s.", "By Löwdin's projections, Sn's valence shell holds 1.80 s and 4.21 p electrons, of which the p orbital along the axis of Vzz holds 1.39 electrons, and the two across it 1.41 each on average. These counts move charge from anions to cations, so they compare only between sites with like neighbours, and to about 0.03 electron. In our tests an imbalance of under 0.2 electron followed the gradient poorly. In a few test crystals an s electron was worth about +3.6 mm/s of shift, and a p electron −0.4."]}, "run_times": {"this_property": ["r²SCAN single point with electric field gradients (12 atoms, 726 k-points): 9 s on 16 vCPUs (AMD EPYC).", "r²SCAN single point with electric field gradients (12 atoms, 324 k-points): 15 s on 4 vCPUs (AMD EPYC).", "r²SCAN single point (12 atoms, 324 k-points): 22 s on 4 vCPUs (AMD EPYC).", "Together these used 4.9 vCPU-minutes."]}}